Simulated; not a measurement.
{"formula": "YCoNiP2", "space_group": "I-4m2", "property": "magnetic moments under pressure", "method": {"name": "r²SCAN, from cells of slightly less and more volume with the shape and atoms relaxed, at 0 K", "program": "dft", "known_error": "In our tests of r²SCAN on three strongly magnetic metals, the net moment's fall with pressure was within 12% of the measured one in two of them, but three times too small in YFe₂, and in 29 crystals whose d ln m/d ln V was 1 or more, another meta-GGA found no magnetic order in half, and typically differed by a factor of two in the rest."}, "notes": ["The remaining notes are on the crystal's structure and ground state.", "r²SCAN puts the magnetic metals Cr, Fe and Co too low in energy beside many of their compounds, so one that has been made can seem unstable, most of all where that element is among its competing phases.", "r²SCAN can give a metal moments that are too large, or that the real one lacks, and can choose the wrong order."], "structure": {"cell": {"a": 3.824, "c": 9.478}, "sites": [["Y", "2a", 0, 0, 0], ["Co", "2c", 0, 0.5, 0.25], ["Ni", "2d", 0, 0.5, 0.75], ["P", "4e", 0, 0, 0.3766]], "relaxed_in": "r²SCAN", "starting_structure": "a calculated one from the Open Quantum Materials Database"}, "values": {"log_moment_slope_with_log_volume": 1.34, "hydrostatic_bulk_modulus_GPa": 152}, "ground_state": {"method": "r²SCAN", "program": "dft", "energy_above_hull_meV_per_atom": 27, "magnetic_order": "antiferromagnetic"}, "notes_on_the_results": {"notes": ["With 2% less and more volume (steps of 0.02 in ln V), and the shape and atoms relaxed, in the same magnetic order, the pressure changes by +3.20 and −2.89 GPa, which is a bulk modulus of 152 GPa. Each 1% of volume changes a by 0.32% and c by 0.36%.", "The integral of the spin density's size, which is 0.35 μB per atom, changes by −2.73% when squeezed and by +2.62% when stretched, so d ln m/d ln V is 1.34."]}, "run_times": {"this_property": ["r²SCAN relaxation in a fixed cell, 5 runs (10 atoms, 648 k-points, spin-polarised): from 30 s to 59 s (both of those: 3 steps) on 16 vCPUs, summing to 3.9 min."]}}